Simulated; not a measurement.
{"formula": "AgZrO(AsO4)", "space_group": "C2/c", "property": "electric field gradients and quadrupole couplings", "method": {"name": "r²SCAN", "program": "dft", "known_error": "In our tests on 74 crystals, 83 quadrupole couplings of various elements lay typically 10% from the measured ones, and within 25% four times in five, though small ones can be far off."}, "notes": ["The gradients are for atoms at rest. Vzz is the tensor's principal value of largest size. A coupling is the size of eQVzz/h, for the isotope's tabulated quadrupole moment Q (Stone, IAEA, INDC(NDS)-0833, 2021). A site's number counts its element's sites in the structure's order.", "The remaining notes are on the crystal's structure and ground state.", "r²SCAN puts Cu's and Ag's filled d levels too high, so such a compound's gap is typically 0.8 to 1.5 eV too narrow, and can close."], "structure": {"cell": {"a": 7.191, "b": 9.022, "c": 7.657, "beta": 115.51}, "sites": [["Ag", "4e", 0, 0.3226, 0.25], ["Zr", "4a", 0, 0, 0], ["As", "4e", 0, 0.6751, 0.25], ["O", "4e", 0, 0.0717, 0.25], ["O", "8f", 0.0878, 0.2182, 0.6205], ["O", "8f", 0.1844, 0.4393, 0.9018]], "relaxed_in": "r²SCAN", "starting_structure": "a calculated one from the Alexandria database"}, "values": {"sites": {"Ag": {"Vzz_1e21_V_per_m2": -9.66, "asymmetry": 0.78}, "Zr": {"Vzz_1e21_V_per_m2": -17.5, "asymmetry": 0.26, "isotope": "91Zr", "quadrupole_coupling_size_MHz": 74.6, "highest_NQR_line_MHz": 22.1}, "As": {"Vzz_1e21_V_per_m2": -1.53, "asymmetry": 0.29, "Vzz_axis": "along b", "isotope": "75As", "quadrupole_coupling_size_MHz": 11.5, "highest_NQR_line_MHz": 5.83}, "O1": {"Vzz_1e21_V_per_m2": 3.71, "asymmetry": 0.47, "isotope": "17O", "quadrupole_coupling_size_MHz": 2.29, "highest_NQR_line_MHz": 0.661}, "O2": {"Vzz_1e21_V_per_m2": 12.8, "asymmetry": 0.11, "isotope": "17O", "quadrupole_coupling_size_MHz": 7.93, "highest_NQR_line_MHz": 2.37}, "O3": {"Vzz_1e21_V_per_m2": 12.3, "asymmetry": 0.26, "isotope": "17O", "quadrupole_coupling_size_MHz": 7.61, "highest_NQR_line_MHz": 2.25}}}, "ground_state": {"method": "r²SCAN", "program": "dft", "energy_above_hull_meV_per_atom": 27, "magnetic_order": "none"}, "notes_on_the_results": {"notes": ["By Löwdin's projections, As's p orbital along the axis of Vzz holds 0.67 electrons, and the two across it 0.66 each on average. These counts move charge from anions to cations, so they compare only between sites with like neighbours, and to about 0.03 electron. In our tests an imbalance of under 0.2 electron followed the gradient poorly."]}, "run_times": {"this_property": ["r²SCAN single point with electric field gradients (16 atoms, 175 k-points): 8 s on 16 vCPUs (AMD EPYC).", "r²SCAN single point (16 atoms, 175 k-points): 10 s on 16 vCPUs (AMD EPYC).", "Together these used 4.8 vCPU-minutes."]}}